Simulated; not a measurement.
{"formula": "NiPt3", "space_group": "P4/mmm", "property": "barrier to an atom's migration", "of": {"atom": "Pt", "mechanism": "interstitial", "path": "the easiest"}, "method": {"name": "a search for hops in the learned potential PET-OMat, which gave no path to be calculated in r²SCAN", "program": "UPET 0.3.1 and ASE 3.30", "known_error": "For self-interstitials in our tests, plain r²SCAN was within 0.06 eV of the measured barrier in four pure metals, and 0.8 eV above it in platinum."}, "notes": ["The search ran in the learned potential PET-OMat, in a supercell of 64 atoms that repeats every 10.8 Å, with the crystal's lattice held. The interstitial and its saddles were then relaxed again in a cell of 256 atoms (15.5 Å), whose energies are given.", "Within one search, any second potential only recalculates the energies, with no atom moved, and its figures aren't given here.", "The values leave out spin–orbit coupling.", "The remaining notes are on the crystal's structure and ground state.", "r²SCAN can give a metal moments that are too large, or that the real one lacks, and can choose the wrong order."], "caution": "Some of these results are doubtful; see the notes after them.", "values": {"barrier_eV": null}, "structure": {"cell": {"a": 2.744, "c": 7.564}, "sites": [["Ni", "1a", 0, 0, 0], ["Pt", "1b", 0, 0, 0.5], ["Pt", "2h", 0.5, 0.5, 0.2284]], "relaxed_in": "r²SCAN", "starting_structure": "a calculated one from the Alexandria database"}, "ground_state": {"method": "r²SCAN", "program": "dft", "energy_above_hull_meV_per_atom": 3, "magnetic_order": "ferromagnetic"}, "notes_on_the_results": {"notes": ["No barrier is given, since in the learned potential PET-OMat the extra Pt takes a site of Ni and pushes that atom out, which would then move on in its place.", "The interstitial can rest in several forms. The lowest turned up only along one of the paths, and is at (0.00, 0.00, 0.00), with 5 Ni at 2.57 to 2.93 Å and 8 Pt at 2.67 to 2.78 Å (1 atom of Ni has moved 2.6 Å). Form A, which is 0.04 eV higher, is at (0.00, 0.00, 0.00), with 4 Ni at 2.57 to 2.80 Å and 8 Pt at 2.66 to 2.72 Å (2 atoms of Ni have moved up to 2.6 Å).", "Energies are counted from the interstitial's lowest form. The lowest hops are one of 2.74 Å along a, with its saddle at 1.29 eV; one of 3.88 Å along ⟨110⟩, at 1.46 eV. Of 3 candidate hops, 2 were followed to a saddle.", "As the potential relaxes them, without DFT, the hops that it followed to a saddle cross the crystal in the ab plane at 1.29 eV, which fails a check and may be far off. That figure doesn't count as a value. Every barrier, place, length and energy here, but the perfect crystal's, comes from structures that the learned potential relaxed and DFT didn't."]}, "run_times": {"this_property": ["The learned potential PET-OMat, relaxations and nudged elastic bands for an interstitial's hops, then single points of the smaller cell in MACE-MPA-0 (65 atoms, at least 2 paths, minima and saddles relaxed again with 257 atoms): 46 min on 16 vCPUs (AMD EPYC)."]}}